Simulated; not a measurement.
{"property": "core-level binding energies and their shifts (XPS)", "surface": "amorphous HfO₂ with 6.7 F per nm²", "species": "CO (carbon monoxide), adsorbed whole. Its C is bonded to 1 Hf of the surface.", "structure_from": "r²SCAN+rVV10 in our DFT code relaxed it, after a search with a learned potential. It's the lowest structure found in which the adsorbate stays whole, and its reactions, which may lead lower, weren't searched for. In that functional it lies at -0.63 eV from the clean slab and the free adsorbate.", "series": ["Core levels after adsorption of light diatomic gases on amorphous HfO₂ with 6.7 F per nm², changing the molecule", "Core levels after adsorption of CO on amorphous HfO₂, changing how the surface is ended"], "slab": "The slab was cut from a glass that the learned potential PET-MAD-S 1.6 quenched from the melt, and that r²SCAN+rVV10 relaxed to zero stress. Its lower part is held, and carries three split water molecules. That potential placed the water, and annealed the slab, and r²SCAN+rVV10 then chose among several forms. The top's F atoms took the places of the hydroxyls from four split water molecules. Here its cell has 56 O, 28 Hf, 8 F, 6 H and C in all, on 1.19 nm², which makes 0.84 of the added species per nm². This is one patch of 1.2 nm² of one glass, whose sites differ from each other and from other patches'. The clean face is metastable, as a rearranged form of a slab of 97 atoms lies about 0.3 eV lower in r²SCAN+rVV10.", "definition": "A binding energy is the energy that takes one electron out of that atom's core shell, with the other electrons relaxed and the nuclei held, as in the main line of an X-ray photoelectron spectrum (XPS). It counts from the clean face's vacuum level, with the substrate's own lines held where they are on the clean face, as spectra are aligned in practice. A measured spectrum counts from the sample's Fermi level, and so lies several eV lower, so it's the distances between the lines here, the substrate's included, that compare with one. A shift is this line less the other, so that a positive one is a higher binding energy. Its initial-state part is the change in the depth of the shell's Kohn–Sham level without a hole, and its final-state part is the rest, which is negative where the hole is better screened. Satellites, multiplets and vibrations are left out.", "method": "Plane-wave PAW DFT in VASP 6.6.1, in r²SCAN, HSE06 and PBEsol, all on that one structure, with a cutoff of 450 eV, real-space projectors, Gaussian smearing of 0.05 eV, the Γ point, and the Coulomb kernel cut off across the vacuum. The PAW files are O, Hf_sv_GW, F, H and C. Each energy is the difference of two self-consistent total energies, with and without the hole (ΔSCF). The hole is spherical and has no spin, and the rest of the core is frozen. The runs have no spin. The electron leaves the slab. Our own classical correction turns the thin slab, with a hole in every cell, into a thick solid with one hole. It treats the hole as a charge in a layered dielectric (after Komsa and Pasquarello, Phys. Rev. Lett. 110, 095505, 2013), whose permittivity is the slab's own answer to a field in r²SCAN. With a hole the bands' fillings are held, with few or no empty bands, so VASP's warnings of too few bands and of their order are expected. The energy is minimised until a step gains under 3 meV, or for at most 16 steps (twice, if those still gain over 30), in PBEsol from the ground state's orbitals, and then in each other functional from the last one's. That aims at the state which grows out of the ground state, though where the hole pulls an empty level down, electrons can drift into it. Charges are Bader's, from critic2, and count the hole's own. They're only a rough guide to a shift, since a hole makes its atom's basin swell, and the border between two atoms of one element moves easily. So a species' gain of Bader electrons overstates what the hole draws from the slab, most of all where its atom is bonded to the surface. A bond here is a distance within about 0.4 Å of the sum of two covalent radii.", "scale": "The calculation gives only differences, so each functional is made to match one measured line of each element, which no shift depends on: C 1s at 290.84 eV in CH4 gas (as given by Wang and Chong, 2025); O 1s at 539.9 eV in H2O gas (as given by Ozaki et al., 2016); Hf 4f7/2 at 14.2 eV from the Fermi level in hafnium (as given by the X-Ray Data Booklet), with HSE06 made to match r²SCAN on HfCl4 gas instead. ", "known_errors": "Our lab check was on OH, water and small molecules on oxides, half of them on TiO₂. r²SCAN missed 14 measured shifts between two lines of one element in one sample by 0.30 eV on average, or 11% of their mean size (HSE06 by 0.31 eV and PBEsol by 0.29 eV), and by 1.1 at most, and had the right sign in 14 of the 14 of 0.2 eV or more. It missed 4 distances between lines of unlike elements by 0.34 eV on average, or 0.16% (HSE06 by 0.26 eV and PBEsol by 0.53 eV), and by 0.5 at most. That met our own marks. It had no case like this one, with such a species on this sort of substrate, so these values' errors may be larger. A transition metal's own line in a compound is less sure: r²SCAN missed 6 measured shifts of Ti, Cr, Fe and Co between gases by 0.45 eV on average, or 18% (HSE06 by 0.30 eV). The scale of Hf is set in a metallic crystal, and carries over to other materials less well. On such scales r²SCAN's binding energies of gases were off from measurements by -0.1 to +0.1 eV for Sn, -1.2 to -0.3 eV for Ti, -1.1 to -0.3 eV for Cr, +0.3 to +0.4 eV for Fe and +0.2 to +0.9 eV for Co (at most 0.3%), and no other element was tested. A distance between such a line and another element's has that error too, and shifts between like compounds should be surer. On the molecules by which we chose the PAW files, r²SCAN's shifts differed on average from those of all-electron PySCF, whose whole core relaxes, by 0.05 eV for C (1%; 10 molecules; 0.03 eV in the final-state part alone), 0.03 eV for O (2%; 8 molecules; 0.05 eV in the final-state part alone) and 0.04 eV for Hf (2%; 3 molecules; 0.25 eV in the final-state part alone). In tests on a few insulators and semiconductors, a line moved by 0.03 eV on average and 0.16 at most with the holes twice as far apart, at the same coverage (21 holes, in PBEsol); by 0.03 eV on average and 0.10 at most with a thicker slab (9 holes, in PBEsol); by 0.01 eV on average and 0.08 at most with a finer k-mesh (15 holes, in PBEsol); by 0.03 eV on average and 0.13 at most with a cutoff of 600 eV and exact projectors (9 holes, in r²SCAN). Between our thin slabs of one compound, the distance of the substrate's own lines from each other varies by up to about 0.4 eV (0.7 in SrTiO₃). No shift of a surface species from a free molecule was checked against measurements, and such a one also has the error of the face's vacuum level. The lines are for this coverage, and include the field of the species in the other cells. In three PBEsol tests outside metals, a quarter of the coverage moved a line by 0.14 to 0.37 eV, or 14 to 27% of the species' change to the vacuum level. A line also depends on its structure: bonds 0.02 Å shorter moved one molecule's Hf 4f by 0.22 eV.", "substrate": {"about": "Its own lines are of a hole on one atom near the clean slab's middle, which is only 7 Å under its outermost atoms, moved by their initial-state shifts to the mean of that element's atoms there.", "binding_energy_eV": {"Hf 4f7/2": {"r²SCAN": 21.88, "HSE06": 21.89, "PBEsol": 21.55}, "O 1s": {"r²SCAN": 535.63, "HSE06": 535.63, "PBEsol": 535.78}}, "standard_deviation_of_those_atoms'_levels_in_r²SCAN_eV": {"Hf": 0.26, "O": 0.31}, "electronic_permittivity_in_the_slab's_middle_in_r²SCAN": 4.3, "change_of_the_vacuum_level_from_the_clean_face's_in_r²SCAN_eV": -0.2}, "lines": [{"line": "C 1s", "atom": "C1", "which_is": "C in CO, bonded to O, and to Hf of the surface", "atoms_like_it_with_itself": 1, "bond_lengths_ang": {"O": [1.12], "surface Hf": [2.54]}, "height_over_the_clean_face's_outermost_heavy_atom_ang": -0.2, "binding_energy_eV": {"r²SCAN": null, "HSE06": null, "PBEsol": null}}, {"line": "O 1s", "atom": "O2", "which_is": "O in CO, bonded to C", "atoms_like_it_with_itself": 1, "bond_lengths_ang": {"C": [1.12]}, "height_over_the_clean_face's_outermost_heavy_atom_ang": 0.9, "binding_energy_eV": {"r²SCAN": null, "HSE06": null, "PBEsol": null}}, {"line": "Hf 4f7/2", "atom": "Hf3", "which_is": "surface Hf bonded to 3 O and 3 F, and to C of the species", "atoms_like_it_with_itself": 1, "bond_lengths_ang": {"O": [1.95, 2.01, 2.03], "F": [2.2, 2.21, 2.25], "species C": [2.54]}, "height_over_the_clean_face's_outermost_heavy_atom_ang": -2.7, "binding_energy_eV": {"r²SCAN": 22.68, "HSE06": 22.71, "PBEsol": 22.28}, "shifts": [{"from": "the substrate's own line", "eV": {"r²SCAN": 0.79, "HSE06": 0.82, "PBEsol": 0.73}, "initial-state_part_in_r²SCAN_eV": 0.58, "final-state_part_in_r²SCAN_eV": 0.21}], "in_r²SCAN": {"bader_charge_without_and_with_the_hole_e": [2.67, 2.84], "correction_for_the_hole's_images_already_included_eV": 2.39}}], "agreement_of_the_functionals": {"shifts_whose_sign_they_agree_on": 1, "shifts_whose_sign_they_disagree_on": 0, "their_mean_span": "0.09 eV, or 12% of the shifts' mean size"}, "clean_face's_top_atoms'_binding_energies_in_r²SCAN_eV": ["Hf bonded to 5 O and F, 3.2 Å deep: 22.53", "O bonded to 3 Hf, 2.7 Å deep: 535.73", "Hf bonded to 6 O and F, 3.5 Å deep: 22.35", "Hf bonded to 5 F and O, 1.8 Å deep: 23.44", "Hf bonded to 3 O and 4 F, 2.7 Å deep: 22.87", "Hf bonded to 4 O and 2 F, 3.4 Å deep: 22.77"], "structure": {"about": "In Å, with z along the outward normal. The atoms with lines are numbered, and the rest of the species and the slab's nearest atoms follow.", "cell_ang": [[11.045, 0.0, 0.0], [-0.301, 10.819, 0.0], [0.0, 0.0, 24.0]], "atoms": ["C1 0.00 0.00 0.00", "O2 0.19 -0.15 1.09", "Hf3 -0.50 0.29 -2.47", "O -1.33 1.40 -3.85", "O 1.32 0.50 -3.29", "O -0.65 -1.23 -3.80", "F -1.78 -1.34 -1.74", "F 0.12 2.26 -1.69", "F -2.25 1.34 -1.51", "F 1.73 -1.43 -1.52", "O -3.56 -0.17 -3.35", "Hf -3.20 1.97 -3.25", "Hf -2.57 -2.07 -3.62", "Hf 0.05 -1.05 -5.72"]}, "run_times": ["the ground state of a slab in VASP, in PBEsol and then r²SCAN and then HSE06, with its answer to a field (99 atoms): 2,087 s on 16 vCPUs (AMD EPYC).", "a core hole of a slab in VASP, in PBEsol and then r²SCAN and then HSE06, 3 runs (99 atoms): 1,684 to 2,435 s each on 16 vCPUs (AMD EPYC, Intel Xeon).", "a core hole of a slab in VASP, in r²SCAN and then HSE06 (99 atoms): 1,567 s on 16 vCPUs (AMD EPYC)."]}